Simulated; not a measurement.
{"formula": "Pb3HgBr6", "space_group": "P2_1/m", "property": "relaxed structure and formation energy", "method": {"name": "r²SCAN+rVV10", "program": "dft"}, "notes": ["The values with spin–orbit coupling rest on a further run, with no atom moved. All the others leave it out. In our tests on four compounds of Pb, formation energies lay 0.12 eV per atom below measured enthalpies on average without the coupling, and 0.03 below with it.", "The hull is built from a list of measured and predicted phases of these elements, in the same method. Most of those were relaxed by a learned potential and then loosely by DFT, which in a few left the potential's cell as it was.", "Without spin–orbit coupling, which lowers free atoms of Tl, Pb, Bi and Po, the cohesive energy is too high.", "A label such as Pb1 counts that element's sites, in the structure's order.", "The formation energy is relative to fcc Pb, solid Hg and solid Br₂.", "Our list of phases has no other structure of this formula, so none was compared.", "Without spin–orbit coupling, the gap in r²SCAN+rVV10 of a halide of Tl or Pb is typically about 10% too narrow.", "With spin–orbit coupling a gap in r²SCAN+rVV10 is usually too narrow, so it needn't be nearer the real one than the gap without."], "caution": "Some of these results are doubtful; see the notes after them.", "structure": {"cell": {"a": 12.158, "b": 4.423, "c": 15.021, "beta": 126.13}, "sites": [["Pb", "2e", 0.0455, 0.25, 0.1603], ["Pb", "2e", 0.2602, 0.25, 0.7678], ["Pb", "2e", 0.6561, 0.25, 0.4719], ["Hg", "2e", 0.4755, 0.25, 0.0988], ["Br", "2e", 0.3498, 0.25, 0.3839], ["Br", "2e", 0.4582, 0.25, 0.6929], ["Br", "2e", 0.755, 0.25, 0.0893], ["Br", "2e", 0.8513, 0.25, 0.3961], ["Br", "2e", 0.8437, 0.25, 0.8999], ["Br", "2e", 0.9597, 0.25, 0.6918]], "relaxed_in": "r²SCAN+rVV10", "before_relaxation": {"source": "a calculated one from the Alexandria database", "space_group": "P2_1/m", "cell": {"a": 12.441, "b": 4.477, "c": 15.56, "beta": 108.88}, "sites": [["Pb", "2e", 0.0155, 0.25, 0.135], ["Pb", "2e", 0.1815, 0.25, 0.7051], ["Pb", "2e", 0.6087, 0.25, 0.4347], ["Hg", "2e", 0.4351, 0.25, 0.0546], ["Br", "2e", 0.3577, 0.25, 0.422], ["Br", "2e", 0.4325, 0.25, 0.7073], ["Br", "2e", 0.7759, 0.25, 0.1522], ["Br", "2e", 0.8575, 0.25, 0.437], ["Br", "2e", 0.8635, 0.25, 0.9367], ["Br", "2e", 0.9435, 0.25, 0.719]]}}, "values": {"formation_energy_eV_per_atom": -0.897, "energy_above_hull_meV_per_atom": 53, "cohesive_energy_eV_per_atom": 2.79, "band_gap_eV": 2.55, "gap_is_direct": false, "least_direct_gap_eV": 2.61, "density_g_per_cm3": 6.63, "volume_Å3_per_atom": 32.62, "magnetic_order": "none", "formation_energy_with_spin_orbit_eV_per_atom": -0.803, "band_gap_with_spin_orbit_eV": 2.07, "least_direct_gap_with_spin_orbit_eV": 2.07, "dimensions_of_bonding": 3, "is_polar": false, "nearest_neighbours_Å": {"Pb–Br": 2.98, "Hg–Br": 3.37}, "neighbours": {"Pb1 and Pb3": "7 Br at 2.98 to 3.21 Å", "Pb2": "6 Br at 2.98 to 3.20 Å and 2 Hg at 3.41 Å", "Hg": "5 Br (2 at 3.37, 1 at 3.48 and 2 at 3.51 Å) and 2 Pb at 3.41 Å [1 more Br at 4.09 Å]", "Br1 and Br6": "4 Pb at 3.12 to 3.21 Å", "Br2": "3 Pb (2 at 2.98 and 1 at 3.20 Å) and 2 Hg at 3.51 Å", "Br3": "3 Pb (1 at 3.03 and 2 at 3.16 Å) and 3 Hg (2 at 3.37 and 1 at 3.48 Å)", "Br4 and Br5": "3 Pb at 2.98 to 3.18 Å"}, "lowest_mixture_of_other_formulas": [{"formula": "PbBr2", "space_group": "Pnma", "share_of_atoms": 0.9, "formation_energy_eV_per_atom": -1.055, "structure_is_from": "the Materials Project"}, {"formula": "Hg", "share_of_atoms": 0.1}], "energy_above_that_mixture_meV_per_atom": 53}, "notes_on_the_results": {"notes": ["DFT reaches this structure both by itself and after a learned potential has taken the relaxation's first steps. No distortion of lower symmetry was looked for, except any that an order of spins or orbitals brings, so the crystal may be unstable against one.", "The crystal's relaxation moved far from the starting structure.", "Through its 7 Br, Pb1 shares edges with 8 Pb, and corners with 1 Pb and 3 Hg. Through its 6 Br, Pb2 shares edges with 6 Pb and 3 Hg, and corners with 1 Pb (Pb–Br–Pb 140°) and 2 Hg. Through its 7 Br, Pb3 shares edges with 8 Pb and 1 Hg, and corners with 2 Pb and 2 Hg. Through its 5 Br, Hg shares edges with 4 Pb and 4 Hg, and corners with 7 Pb.", "The crystal's strongest bonds, judged by their lengths, formed layers before its relaxation, and now form a three-dimensional network. A bond that joins them, Pb–Br, has shortened from 5.00 to 3.19 Å.", "No moments survive from a start with parallel spins.", "The band gap is indirect, from the zone-boundary point k = (0.5, 0, −0.5) to a point near k = (0, 0.4, 0.5). The least direct gap lies at the zone-boundary point k = (0.5, 0, −0.5). Here k is in the reciprocal axes of the conventional cell."], "on_the_method": {"known_error": "On compounds with a large volume per atom in our tests, it missed measured formation enthalpies by 0.06 eV per atom and volumes by 1.7% on average. Its competing phases and elements may have used any of our builds. Put on one zero, their energies agreed within 0.13 meV per atom in nine of ten, but about one magnetic run in fifty ended in another state."}}, "run_times": {"relaxation_and_ground_state": ["The learned potential PET-MAD, first guess at the structure, which DFT may not use (20 atoms): 15 s on 4 vCPUs (AMD EPYC).", "r²SCAN+rVV10 single point, 2 runs (20 atoms, 15 k-points, spin-polarised): 13 to 15 s each on 16 vCPUs (Intel Xeon).", "r²SCAN+rVV10 single point (20 atoms, 15 k-points): 27 s on 4 vCPUs (Intel Xeon).", "r²SCAN+rVV10 relaxation, 5 runs (20 atoms): from 8 s (15 k-points, 2 steps) to 30 s (15 k-points, 13 steps) on 16 vCPUs (Intel Xeon), summing to 1.9 min.", "r²SCAN+rVV10 single point with band energies, 2 runs (20 atoms, 18 k-points): 25 s (bands at 67 k-points) and 28 s (bands at 66 k-points) on 16 vCPUs (Intel Xeon).", "r²SCAN+rVV10+SOC single point with band energies, 2 runs (20 atoms, 15 k-points): 19 s (bands at 13 k-points) and 52 s (with a search for the band edges over many further k-points) on 16 vCPUs (Intel Xeon).", "Together these used 74 vCPU-minutes."]}}